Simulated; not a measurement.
{"what": "The passage of one Y atom through monolayer 1H-MoS₂ with one S vacancy in the upper face.", "series": ["Metals through monolayer 1H-MoS₂ with one S vacancy in the upper face (the metal changes)", "Y through openings in monolayer 1H-MoS₂ (the opening changes)", "Y through sheets with one chalcogen vacancy in the upper face (the sheet changes)"], "method": "Plane-wave PAW DFT in our DFT code, with a smooth cutoff about 450 eV, Gaussian smearing of 0.01 eV, a dipole correction and a search for lower electronic states at each minimum and top. Structures, and every value that names no other method, are from r²SCAN+rVV10 on Γ alone, at its own lattice constant. The values of HSE06+rVV10, rev-vdW-DF2, RPBE are single points at those structures, and not their own minima or saddles. HSE06's rVV10 has our DFT code's own fitted damping. RPBE has no dispersion. Each value under energies includes the change that r²SCAN+rVV10 gave on a Γ-centred 3×3 k-mesh. The periodic cell is neutral, with one guest, and the sheet free-standing, with no substrate, metal film or field. Energies are static, with no zero-point or thermal terms, and with collinear spin and no spin–orbit coupling.", "search": "The learned potential PET-MAD-S 1.6 proposed the structures: it dropped the atom on up to ten spots of each face (or of one, where they're alike) and put it at 16 random places in the sheet, all within 2.4 Å of the defect's middle, and relaxed 14 ways through, of which 1 had its minima relaxed in DFT. The minima and tops given here were then relaxed in r²SCAN+rVV10, with every atom free and the cell fixed, the tops by a climbing elastic band. The atom was also dropped into the widest channel in r²SCAN+rVV10 itself. The path is the lowest over all those hops, which may be joined through copies by symmetry. Hops that looked far lower than the highest weren't climbed. No path was tried on which the atom stays behind in place of one of the sheet's, so a lower route may exist.", "lab_check": "The barriers are unchecked, as we found no measured one for a metal's passage through a known opening. Against related measurements, mostly on supported sheets or bulk crystals, r²SCAN+rVV10 missed two of our marks. Taking a top under the free atom's energy plus 0.3 eV as passable, it gave 4 of 5 reported outcomes (3 of them inferred with DFT's help), but not the only one that was blocked, Au at bilayer silica. For K on graphene it gave a binding 46% (0.46 eV) stronger, and a height just over 7% lower, than those on graphite, against marks of 25% and 7%. It met our marks on 6 bond lengths in graphene's holes (1.2% off on average; 4 are EXAFS fits of N-doped carbon powders) and on adatoms' sites and magnetism (5 of 6 right, but not Co's site).", "known_errors": "The search can miss a lower path or minimum. A second one, with other random starts and twice the effort, moved 5 of 58 random cases' barriers by over 0.1 eV: one down by 0.4 eV (53%), and four up by 8 to 14%. Another learned potential led DFT to a barrier over 0.1 eV lower in 2 of 27 (by 4 to 5%), and to such a deeper minimum in 1 of 28 (by 7% of its binding). Cells about twice as large moved 10 barriers by 0.05 eV on average (1.5% of their mean, but 45% of the smallest), and their binding energies by up to 7%, though the cases that depend most on the k-mesh weren't among them. In 4 cases VASP, on the same structures, differed by up to 0.02 eV in the barrier (at most 8%) and up to 0.13 eV in the binding energy (29% of that one).", "definitions": "A minimum counts if the guest has pulled none of the sheet's atoms from its place and lies within 3.2 Å of the defect's axis, or else only where no other was found. A landing is the lowest such one that an atom dropped from that side relaxed into, which can lie within the sheet, or at which the proposed paths stopped at over 2.1 Å from the middle on that side, if the way from there has the same top. A barrier is the path's top over that landing, so it leaves out the energy to get away again afterwards. The binding energy is the free atom's and the empty sheet's, less that of the deepest minimum that counts, which needn't lie on the path. A height is over the sheet's middle plane, as that lies about the atom. The solid metal is hcp Y.", "empty_sheet": {"cell": "Mo27S53", "unstrained_lattice_constant_A": 3.172, "faces_are_alike": false, "widest_straight_channel_radius_to_the_nuclei_A": 1.76, "cell_moment_muB": {"r²SCAN+rVV10": 0.0, "HSE06+rVV10": 0.0, "rev-vdW-DF2": 0.0, "RPBE": 0.0}, "highest_filled_and_lowest_empty_level_from_the_upper_vacuum_eV": {"r²SCAN+rVV10": [-6.08, -4.83], "HSE06+rVV10": [-6.37, -4.65]}, "about": "This is the lowest form that was found from starts near the plain cut. One whose atoms have hopped to other sites could be lower.", "largest_move_as_the_opening_relaxed_A": 0.1}, "free_atom_moment_muB": {"r²SCAN+rVV10": 1.0, "HSE06+rVV10": 1.0, "rev-vdW-DF2": 1.0, "RPBE": 1.0}, "energies": {"barrier_from_above_eV": {"r²SCAN+rVV10": 7.01, "HSE06+rVV10": 6.57, "rev-vdW-DF2": 6.83, "RPBE": 7.03}, "barrier_from_below_eV": {"r²SCAN+rVV10": 4.63, "HSE06+rVV10": 4.2, "rev-vdW-DF2": 4.37, "RPBE": 4.65}, "binding_energy_eV": {"r²SCAN+rVV10": 6.02, "HSE06+rVV10": 6.32, "rev-vdW-DF2": 5.7, "RPBE": 4.92}, "top_over_the_free_atom_eV": {"r²SCAN+rVV10": 0.99, "HSE06+rVV10": 0.25, "rev-vdW-DF2": 1.13, "RPBE": 2.12}, "deepest_minimum_over_the_solid_metal_eV": {"r²SCAN+rVV10": -1.69}, "top_over_the_solid_metal_eV": {"r²SCAN+rVV10": 5.32}, "deepest_minimum_over_an_adatom_on_the_perfect_sheet_eV": {"r²SCAN+rVV10": -3.38, "HSE06+rVV10": -3.73, "rev-vdW-DF2": -3.16, "RPBE": -3.12}, "top_over_an_adatom_on_the_perfect_sheet_eV": {"r²SCAN+rVV10": 3.63, "HSE06+rVV10": 2.84, "rev-vdW-DF2": 3.66, "RPBE": 3.91}}, "agreement": {"barrier_from_above": "The 4 functionals span 0.46 eV (7% of r²SCAN+rVV10's value), and agree on the sign.", "binding_energy": "The 4 functionals span 1.40 eV (23% of r²SCAN+rVV10's value), and agree on the sign.", "top_over_the_free_atom": "The 4 functionals span 1.87 eV (189% of r²SCAN+rVV10's value), and agree on the sign."}, "rates": {"about": "log₁₀ of the passages a second of an atom at the upper landing, by Arrhenius's law with an assumed, and not calculated, attempt frequency of 10¹³ per second. It leaves out getting away on the far side, and the atom's leaving by easier ways.", "at_100_C": {"r²SCAN+rVV10": -81.7, "HSE06+rVV10": -75.7, "rev-vdW-DF2": -79.2, "RPBE": -81.9, "spread_in_decades": 6.2}, "at_400_C": {"r²SCAN+rVV10": -39.5, "HSE06+rVV10": -36.2, "rev-vdW-DF2": -38.1, "RPBE": -39.6, "spread_in_decades": 3.4}}, "landing_from_above": {"height_A": 2.29, "nearest_neighbours_A": {"Mo": [2.91, 2.91, 3.04], "S": [2.91, 2.91, 3.13, 3.13]}, "guest_hirshfeld_moment_muB": 0.19, "guest_bader_charge_e": 1.62, "largest_move_of_a_sheet_atom_A": 0.14, "cell_moment_muB": {"r²SCAN+rVV10": 1.0, "HSE06+rVV10": 1.0, "rev-vdW-DF2": 1.0, "RPBE": 1.0}, "highest_filled_and_lowest_empty_level_from_the_upper_vacuum_eV": {"r²SCAN+rVV10": [-4.99, -4.46], "HSE06+rVV10": [-5.3, -4.29]}}, "landing_from_below": {"height_A": -3.0, "nearest_neighbours_A": {"S": [2.44, 2.44, 2.5], "Mo": [3.45, 3.48, 3.48]}, "guest_hirshfeld_moment_muB": 0.25, "guest_bader_charge_e": 1.75, "largest_move_of_a_sheet_atom_A": 0.26, "cell_moment_muB": {"r²SCAN+rVV10": 1.0, "HSE06+rVV10": 1.0, "rev-vdW-DF2": 1.0, "RPBE": 1.0}, "highest_filled_and_lowest_empty_level_from_the_upper_vacuum_eV": {"r²SCAN+rVV10": [-5.05, -4.51], "HSE06+rVV10": [-5.28, -4.39]}}, "top_of_the_path": {"height_A": -0.65, "nearest_neighbours_A": {"S": [2.41, 2.71, 2.71], "Mo": [2.57, 2.81, 2.81, 3.39, 3.39]}, "guest_hirshfeld_moment_muB": 0.16, "guest_bader_charge_e": 1.6, "sheet_bonds_opened": ["Mo–S from 2.37 to 4.92 Å"], "sheet_bonds_made": ["Mo–S from 4.06 to 2.49 Å", "Mo–S from 4.00 to 2.46 Å"], "largest_move_of_a_sheet_atom_A": 1.73, "cell_moment_muB": {"r²SCAN+rVV10": 1.0, "HSE06+rVV10": 1.0, "rev-vdW-DF2": 1.0, "RPBE": 1.0}, "highest_filled_and_lowest_empty_level_from_the_upper_vacuum_eV": {"r²SCAN+rVV10": [-5.56, -4.82], "HSE06+rVV10": [-5.99, -4.66]}, "energy_of_bending_the_sheet_alone_eV": 7.32}, "path": {"about": "From above to below, in r²SCAN+rVV10, without the finer mesh. Energies count from the landing from above, and the images' include the smearing's entropy.", "steps": [{"minimum_eV": 0.0, "height_A": 2.29, "nearest_neighbours_A": {"Mo": [2.91, 2.91, 3.04], "S": [2.91, 2.91, 3.13, 3.13]}}, {"hop": "climbed", "top_eV": 6.97, "images_height_A": [2.29, 1.92, 1.4, 0.46, -0.65, -1.67, -2.48, -2.97, -3.28], "images_eV": [0.0, 1.4, 4.22, 5.78, 6.97, 6.14, 4.58, 3.37, 2.52], "images_cell_moment_muB": [1.0, 1.0, 1.0, 1.0, 1.0, 1.0, 1.0, 1.0, 3.0]}, {"minimum_eV": 2.52, "height_A": -3.28, "nearest_neighbours_A": {"S": [2.56, 2.56, 2.63], "Mo": [3.24]}}, {"hop": "not climbed, as it looked far lower than the highest"}, {"minimum_eV": 2.37, "height_A": -3.0, "nearest_neighbours_A": {"S": [2.44, 2.44, 2.5], "Mo": [3.45, 3.48, 3.48]}}], "crosses_this_far_from_the_axis_A": 0.9}, "structures": {"about": "Cartesian positions in Å, from r²SCAN+rVV10, of the guest and of 24 of the sheet's atoms about its way.", "cell": [[14.276, 8.242, 0.0], [-14.276, 8.242, 0.0], [0.0, 0.0, 17.0]], "empty": ["Mo 3.14 -1.81 -0.03", "Mo 1.53 0.89 -0.08", "S 3.08 0.00 1.52", "S 3.16 0.02 -1.60", "Mo 4.74 0.92 0.00", "Mo -1.53 0.89 -0.08", "S 0.00 0.00 -1.65", "Mo -3.16 3.65 0.00", "S -1.54 2.67 1.52", "S -1.60 2.73 -1.60", "Mo 0.00 3.63 -0.03", "S 1.54 2.66 1.52", "S 1.60 2.73 -1.60", "Mo 3.16 3.65 0.00", "S 4.75 2.74 1.57", "Mo -3.14 -1.81 -0.03", "S -1.54 -2.66 1.52", "S -1.56 -2.75 -1.60", "Mo 1.58 -4.56 0.00", "Mo 0.00 -1.77 -0.08", "S 1.54 -2.66 1.52", "S 1.56 -2.75 -1.60", "S -3.08 0.00 1.52", "S -3.16 0.02 -1.60"], "landing_from_above": ["Y 0.00 0.22 2.13", "Mo 3.18 -1.82 -0.06", "Mo 1.61 0.89 -0.20", "S 3.06 -0.01 1.50", "S 3.25 -0.03 -1.65", "Mo 4.75 0.91 0.00", "Mo -1.61 0.89 -0.20", "S 0.00 0.00 -1.74", "Mo -3.16 3.64 0.01", "S -1.53 2.62 1.51", "S -1.59 2.81 -1.63", "Mo 0.00 3.65 -0.05", "S 1.53 2.62 1.51", "S 1.59 2.81 -1.63", "Mo 3.16 3.64 0.01", "S 4.74 2.73 1.57", "Mo -3.18 -1.82 -0.06", "S -1.53 -2.61 1.50", "S -1.62 -2.77 -1.63", "Mo 1.58 -4.55 0.01", "Mo 0.00 -1.78 -0.16", "S 1.53 -2.61 1.50", "S 1.62 -2.77 -1.63", "S -3.06 -0.01 1.50", "S -3.25 -0.03 -1.65"], "landing_from_below": ["Y 0.00 1.93 -3.13", "Mo 3.16 -1.83 -0.04", "Mo 1.61 0.93 -0.20", "S 3.04 0.01 1.48", "S 3.25 -0.03 -1.64", "Mo 4.75 0.91 0.00", "Mo -1.61 0.93 -0.20", "S 0.00 -0.10 -1.67", "Mo -3.21 3.69 -0.01", "S -1.54 2.67 1.43", "S -1.80 2.82 -1.73", "Mo 0.00 3.61 -0.11", "S 1.54 2.67 1.43", "S 1.80 2.82 -1.74", "Mo 3.21 3.69 -0.01", "S 4.74 2.74 1.58", "Mo -3.16 -1.83 -0.04", "S -1.53 -2.67 1.51", "S -1.62 -2.81 -1.61", "Mo 1.59 -4.58 0.01", "Mo 0.00 -1.87 -0.14", "S 1.53 -2.67 1.51", "S 1.62 -2.81 -1.61", "S -3.04 0.01 1.48", "S -3.25 -0.03 -1.64"], "top_of_the_path": ["Y 0.93 0.54 -0.81", "Mo 3.17 -1.89 -0.07", "Mo 3.02 1.75 0.07", "S 3.28 -0.09 1.55", "S 3.46 -0.03 -1.60", "Mo 5.17 0.66 0.09", "Mo -1.84 0.77 -0.35", "S -0.71 -0.41 -2.30", "Mo -3.16 3.61 -0.04", "S -1.55 2.50 1.36", "S -1.64 2.77 -1.70", "Mo -0.05 3.69 -0.07", "S 1.56 2.88 1.55", "S 1.70 3.01 -1.60", "Mo 3.16 4.15 0.09", "S 4.71 2.72 1.62", "Mo -3.28 -1.89 -0.13", "S -1.64 -2.68 1.42", "S -1.82 -2.98 -1.75", "Mo 1.55 -4.54 -0.04", "Mo -0.25 -1.97 -0.35", "S 1.40 -2.59 1.36", "S 1.58 -2.80 -1.70", "S -3.15 -0.08 1.42", "S -3.49 -0.09 -1.75"]}, "run_times": ["relaxation with r²SCAN+rVV10 in our DFT code (3 atoms): 6 s on 8 vCPUs (AMD EPYC).", "starting structures, relaxed by the learned potential PET-MAD-S 1.6 (80 atoms): 50 s on 4 vCPUs (AMD EPYC).", "r²SCAN+rVV10 relaxations in our DFT code, with searches for lower electronic states, 20 runs (80 to 81 atoms): 90 to 1,330 s each on 16 vCPUs (AMD EPYC, Intel Xeon).", "a search for resting places and paths, by the learned potential PET-MAD-S 1.6 (81 atoms): 2,746 s on 8 vCPUs (AMD EPYC).", "r²SCAN+rVV10 climbing elastic band in our DFT code, with a search for lower electronic states at its top (81 atoms): 1,864 s on 16 vCPUs (AMD EPYC).", "single points in our DFT code, with searches for lower electronic states, by r²SCAN+rVV10, rev-vdW-DF2, RPBE, 5 runs (1 to 81 atoms): 77 to 1,057 s each on 16 vCPUs (AMD EPYC).", "HSE06+rVV10 single point in our DFT code, started from r²SCAN+rVV10's, with searches for lower electronic states, 5 runs (1 to 81 atoms): 18 to 69 s each on one H200.", "single points in our DFT code, with searches for lower electronic states, by r²SCAN+rVV10 (80 atoms): 279 s on 16 vCPUs (AMD EPYC).", "r²SCAN+rVV10 relaxation of the solid metal in our DFT code (2 atoms): 39 s on 8 vCPUs (AMD EPYC)."]}